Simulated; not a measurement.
{"property": "binding energies and charge levels of a defect pair", "host": "diamond", "formula": "C", "space_group": "Fd-3m", "defect": "Ge on a site of C next to P on a site of C", "symbol": "Ge_C–P_C", "method": "The defects' values and the gaps are calculated by DFT, and not measured. The main ones are the hybrid HSE06's, with r²SCAN's beside them where those were obtained. The program is the DFT code, a plane-wave PAW code, at 420 eV, with one mean-value k-point in each supercell. In every functional the cell is held at r²SCAN's lattice, and the host's sites and the distances between them are r²SCAN's. At each charge r²SCAN relaxed many starts in the small cell (sites, bonds made or broken, spins and random moves), and the best of those in the main cell. HSE06 then relaxed the best few at the charges that might be stable, with further starts where a carrier might settle on one atom. In the main cell the lowest states' energies add r²SCAN's change from that k-point to a 2×2×2 mesh. Charged cells have Kumagai and Oba's correction (Phys. Rev. B 89, 195205), by our own code, with the static permittivity. Band edges are the perfect crystal's in the same functional, a hybrid's from a coarse mesh plus r²SCAN's change to a fine one, and they aren't shifted to the measured gap. As a check of the size, r²SCAN's lowest structures were relaxed again in the large cell. There is no spin–orbit coupling, dispersion term or vibrational energy. Each run's spin is collinear and fixed. Open shells with no net spin were tried only on dangling bonds in a covalent crystal, or where some moments had turned over by themselves. Holes on separate anions were mostly tried only with parallel spins, so their net spin is undecided.", "known_error": "Against 60 measured levels of pairs, most of them in Si and none a deep one in an oxide, this method's HSE06 missed by 0.09 eV on average and by at most 0.42, so close levels or spins may be in the wrong order, and 14 of the 60 came out metastable or at or beyond a band's edge. Against 18 measured binding energies HSE06 missed by 0.21 eV on average and by at most 0.74, nearly always binding too strongly. Other functionals' values weren't checked against measurements. Levels in wide-gap oxides and nitrides are probably less sure, since they move with the share of exact exchange. The large cell moved about 95% of r²SCAN's levels and bindings by 0.09 eV or less, though it tends to move a layered host's further. Searching 61 defects again, with three times the random moves, found a lower state in HSE06 for 5 of them, by 0.2 to 0.5 eV, and at 7 of 183 stable charges.", "definitions": "The two parts are nearest neighbours of their kinds of site, and an interstitial lies beside its partner or on an atom beside it. A binding energy is the separate parts' energy less the pair's, so it's positive where they attract. At a fixed charge the parts share it in the cheapest way that their counted states allow, which may leave a hole (h⁺) or an electron (e⁻) to the crystal. At a given Fermi level each has its own stable charge, and electrons come and go at that level. A neutral defect is the lowest of its neutral state and its charged ones with their carriers given to the crystal, at the band's edge or self-trapped. Each charge has the lowest sites, shape and spin that were found for it, so a level may join states on unlike sites. Levels are thermodynamic. Stable charges, structures and unlabelled values are HSE06's. A level at or just beyond an edge is of a localised state, and may lie inside the real gap, above all where HSE06's is too narrow. Another functional's values are for the same charges, from its own valence band, and may lie outside its own gap. They're left out where no such state was obtained in it, or its lowest isn't counted. A state isn't counted if a carrier has over 30% of its weight spread on the far half of the atoms, so shallow, hydrogen-like levels are missing, and such a donor or acceptor shows as charged across the gap. Nor is one in which the host breaks down at an extreme charge, by joining its anions with more holes than the parts bring or by further atoms leaving their sites, though most that have a milder charge's shape do count, as do most pairs with v_O at +2. Such states weren't searched in full. A state's energy is its cell's less the perfect cell's, with its electrons exchanged at the valence band's top and no reservoir for its atoms. Its nearest atoms are in Å from its middle. An atom's moment is the spin in its share of the cell, which can be a neighbour's dangling bond's. A small v is a vacancy.", "notes_with_values_in_HSE06_unless_they_name_another_method": [], "band_gap_eV": {"HSE06": 5.3, "r2SCAN": 4.36}, "binding_energies": {"at_fixed_charge": [{"reaction": "Ge_C(0) + P_C(+1) → Ge_C–P_C(+1)", "binding_eV": {"HSE06": -1.94, "r2SCAN": -1.95, "r2SCAN_in_the_large_cell": -1.9}}, {"reaction": "Ge_C(0) + P_C(0) → Ge_C–P_C(0)", "binding_eV": {"HSE06": -1.62, "r2SCAN": -1.69, "r2SCAN_in_the_large_cell": -1.67}}], "by_fermi_level_in_HSE06": [{"fermi_level": "the valence band's top", "reaction": "Ge_C(0) + P_C(+1) → Ge_C–P_C(+1)", "binding_eV": {"HSE06": -1.94}}, {"fermi_level": "mid-gap", "reaction": "Ge_C(0) + P_C(+1) → Ge_C–P_C(+1)", "binding_eV": {"HSE06": -1.94}}, {"fermi_level": "the conduction band's bottom", "reaction": "Ge_C(0) + P_C(0) → Ge_C–P_C(0)", "binding_eV": {"HSE06": -1.62}}], "between_neutral_defects_in_HSE06": {"binding_eV": {"HSE06": -1.62}, "with_their_carriers_in_the_crystal": []}, "further_apart_in_r2SCAN": {"charge": 1, "about": "Some pairings beyond nearest neighbours, on the nearest pair's kinds of site, each relaxed once at its spin, with no search. A negative energy means that it's bound more strongly.", "pairings": [{"sites_apart_Å": 2.52, "energy_above_the_nearest_pair_eV": {"r2SCAN": -2.07}}, {"sites_apart_Å": 2.95, "energy_above_the_nearest_pair_eV": {"r2SCAN": -2.08}}, {"sites_apart_Å": 3.56, "energy_above_the_nearest_pair_eV": {"r2SCAN": -1.95}}]}}, "stable_charges_in_HSE06": [1, 0], "charge_transition_levels": [{"transition": "(+1/0)", "above_valence_band_eV": {"HSE06": 4.49, "r2SCAN": 3.83, "r2SCAN_in_the_large_cell": 3.81}, "below_conduction_band_in_HSE06_eV": 0.81}], "levels_at_or_just_beyond_an_edge_in_HSE06": [{"transition": "(0/-1)", "above_valence_band_eV": {"HSE06": 5.34, "r2SCAN": 4.77, "r2SCAN_in_the_large_cell": 4.76}, "below_conduction_band_in_HSE06_eV": -0.03}], "parts_alone": {"Ge_C": {"stable_charges_in_HSE06": [0], "charge_transition_levels": []}, "P_C": {"stable_charges_in_HSE06": [1, 0], "charge_transition_levels": [{"transition": "(+1/0)", "above_valence_band_eV": {"HSE06": 4.82, "r2SCAN": 4.09, "r2SCAN_in_the_large_cell": 4.04}, "below_conduction_band_in_HSE06_eV": 0.49}]}}, "states": [{"method": "HSE06, with r²SCAN's change to the finer mesh in its energy", "charge": 1, "stable_for_fermi_levels_eV": [0.0, 4.49], "net_spin_μB": 0, "structure": "One P lies on a 4-fold site of C, with 3 C at 1.68 Å and 1 Ge at 1.98 Å. One Ge lies on a 4-fold site of C, with 3 C at 1.75 Å and 1 P at 1.98 Å. Those two atoms are 1.98 Å apart.", "energy_eV": {"HSE06": -4539.193}, "of_which_Kumagai_Oba_correction_eV": 0.534, "nearest_atoms": ["P 0.57 -0.57 0.57", "Ge -0.57 0.57 -0.57", "C -0.53 -1.47 1.47", "C 1.47 0.53 1.47", "C 1.47 -1.47 -0.53", "C 0.61 1.49 -1.49", "C -1.49 -0.61 -1.49", "C -1.49 1.49 0.61"]}, {"method": "HSE06, with r²SCAN's change to the finer mesh in its energy", "charge": 0, "stable_for_fermi_levels_eV": [4.49, 5.3], "net_spin_μB": 1, "structure": "One P lies 0.38 Å from a 4-fold site of C, with 3 C at 1.70 Å and 1 Ge at 2.01 Å. One Ge lies on a 4-fold site of C, with 3 C at 1.77 Å and 1 P at 2.01 Å. Those two atoms are 2.01 Å apart. Its largest moments, in μB, are 0.29 on P.", "energy_eV": {"HSE06": -4534.7}, "of_which_Kumagai_Oba_correction_eV": 0, "nearest_atoms": ["P -0.58 0.58 -0.58", "Ge 0.58 -0.58 0.58", "C -1.39 1.39 0.67", "C 0.68 1.40 -1.38", "C -1.40 -0.68 -1.38", "C 1.56 -1.56 -0.50", "C -0.51 -1.56 1.57", "C 1.56 0.51 1.57"]}, {"method": "HSE06, with r²SCAN's change to the finer mesh in its energy", "charge": -1, "stable_for_fermi_levels_eV": null, "net_spin_μB": 0, "structure": "One P lies 0.42 Å from a 4-fold site of C, with 4 C at 1.68 to 1.78 Å and 1 Ge at 2.02 Å. One Ge lies on a 4-fold site of C, with 3 C at 1.76 to 1.78 Å and 1 P at 2.02 Å. Those two atoms are 2.02 Å apart. Of the host's other atoms, these have drawn apart: C–C from 1.54 to 2.17 Å.", "energy_eV": {"HSE06": -4529.363}, "of_which_Kumagai_Oba_correction_eV": 0.085}], "search": {"charges_tried": [-3, -2, -1, 0, 1, 2, 3], "r2SCAN_relaxations_in_the_small_cell": 277, "r2SCAN_relaxations_in_the_main_cell": 15, "HSE06_relaxations": 7}, "host_crystal": {"lattice": "relaxed in r²SCAN", "primitive_cell_Å": ["0.0000 1.7800 -1.7800", "-1.7800 -1.7800 0.0000", "0.0000 1.7800 1.7800"], "atoms_Å": ["C -1.3350 0.4450 -1.3350", "C -0.4450 1.3350 1.3350"], "static_permittivity_in_r2SCAN_xx_yy_zz": [5.8, 5.8, 5.8], "supercells": {"small": {"atoms": 96, "nearest_image_Å": 8.7}, "main": {"atoms": 216, "nearest_image_Å": 10.7, "matrix": [[-3, 0, 3], [-3, 0, -3], [-3, -6, -3]], "k_point": [0.23, -0.23, -0.25]}, "large": {"atoms": 512, "nearest_image_Å": 14.2}}}, "run_times": ["search of many r²SCAN relaxations, four at a time, in the small cell, 10 runs (96 atoms): 171 to 682 s each on 16 vCPUs (AMD EPYC).", "r²SCAN relaxation, in the main cell, 19 runs: 29 to 138 s each on 8 vCPUs (AMD EPYC, Intel Xeon).", "HSE06 band edges, in the primitive cell (2 atoms): 8 s on 32 vCPUs (AMD EPYC).", "r²SCAN band edges, in the primitive cell, 2 runs (2 atoms): 6 to 27 s each on 32 vCPUs (AMD EPYC).", "HSE06 relaxation, in the main cell, 8 runs: 4 to 12 s each on one H100.", "r²SCAN single point, in the main cell on 2×2×2 k-points, 15 runs: 28 to 118 s each on 16 vCPUs (AMD EPYC, Intel Xeon).", "r²SCAN single point, in the main cell, 5 runs: 23 to 46 s each on 8 vCPUs (AMD EPYC).", "r²SCAN relaxation, in the large cell: 44 s on 32 vCPUs (AMD EPYC).", "r²SCAN relaxation, in the large cell, 3 runs: 5 to 9 s each on one H100."]}